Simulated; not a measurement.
{"title": "A matched pair for the selective deposition of Ru: Ru(EtCp)₂, with BuSH as the inhibitor, on nitrided Si and on SiOCH", "precursor": "Ru(EtCp)₂ [bis(ethylcyclopentadienyl)ruthenium]", "inhibitor": "BuSH [butanethiol]", "series": ["Selective deposition: Ru(EtCp)₂ [bis(ethylcyclopentadienyl)ruthenium], after BuSH [butanethiol], on two surfaces. The first is each member in turn, and the second is methylated amorphous SiO₂ (a model of SiOCH), with 2.8 Si–CH₃ and 1.4 OH per nm²"], "method": "Plane-wave PAW DFT, on periodic slabs. Learned potentials quenched any glass and proposed the poses and paths, and r²SCAN+rVV10 refined the lowest, so it gives the structures, bond lengths and charges. The other functionals' energies are single points on those structures, with hybrids only where the slab has a gap. A lower pose or path may exist, and only a few sorts of first reaction were searched. On a layer those were up to three sorts at what is left of the surface, and one attack on the inhibitor.", "known_errors": "Such calculations failed our test of whether they predict a measured selectivity. A kinetic rule, which we fixed beforehand, turned their energies into a call of growth on one surface, on the other, or with no selectivity. It was right for 22 of 50 published cases (44%), where always saying “no selectivity” is right for 25. Of the 25 selective cases it got 6 and had 3 backwards, and it called 9 of the other 25 selective. Where all the functionals agreed it was right for 19 of 38. On 24 further cases it got 11, as does that same guess. This tests the slabs, the energies and that rule together, and says nothing of any one energy's accuracy. The simpler comparisons of rates that are given here weren't tested themselves, and neither they nor the methods' agreement should be read as a forecast of whether or where a film grows. Each surface is one small, ideal patch, which is taken to stay as it is. A rate is that of the most reactive site that was found, however scarce, so a face with few such sites can seem as reactive as one with many. Steps, grain boundaries, dirt, later reactions, the precursor's decomposition in the gas and the growth of nuclei are left out, so a ratio of first steps' rates isn't a film's selectivity. This method's transition states missed our check against measurements: r²SCAN+rVV10 put 18 of 19, mostly of small molecules on silicon and metals, lower against the gas than experiments do, and was off by 0.38 eV on average (76% of their mean size, or 3.7 decades in a rate at 250 °C), and rev-vdW-DF2 by 0.30 eV (59%). A second check judged r²SCAN+rVV10's mean errors by pass marks that we fixed beforehand. Its measurements are mostly of small molecules, and its desorptions mostly of weakly bound ones, near 200 K. The 55 free-energy barriers to desorption from metals were 22% off, mostly too high, which passes, but is no better than guessing one value for all (rev-vdW-DF2 was 30% off, mostly too low, and misses). Without Au and Ag r²SCAN+rVV10's error is 32%, which would miss. The 31 on bare oxides and graphite were 18% off, which passes (rev-vdW-DF2 was 29% off, and misses). The 20 prefactors of desorption were 1.5 decades off, mostly too high, which only just passes, but is no better than guessing one value for all. The 16 free-energy barriers to a first reaction on metals were 26% off, mostly too low, which misses (rev-vdW-DF2 was 26% off, mostly too low, and misses). The 14 free-energy barriers to a layer's decomposition on metals were 51% off, mostly too high, which misses, and is no better than guessing one value for all (rev-vdW-DF2 was 50% off, and misses). The worst was four times too high, in a perfect layer that left its fragments no free site, and 3 more layers gave no value. The 10 chances that a precursor reacts at a collision were 4.2 decades off, too high in 8, which misses, and is no better than guessing one value for all (rev-vdW-DF2 was 4.0 decades off, too high in 8, and misses). About half of those references are our estimates from the dose that saturates a face, whereas the calculation is for its best site. The 12 chances that H₂ or CH₄ reacts at a collision with a metal were 1.6 decades off, too high in 12, which passes (rev-vdW-DF2 was 1.0 decades off, too high in 10, and passes). The 43 full layers' densities were 27% off, which misses. On metals the outcome was right for 42 of 43 molecules that react on heating, and 18 of 27 that leave whole, which misses. Another 5 of its slowest cases hadn't ended. No rate was checked for a precursor of Mo, Ru or Hf, on a native oxide, or for any precursor on a layer. The SiOCH slab may not be in its lowest form. ", "definitions": "Energies are electronic ones, in eV, with no zero-point term. A binding energy, a top and a reaction energy count from the surface and the molecule apart, and are negative where they lie lower. A reaction's top is its highest saddle, or what stands in for one, and its products may lie higher still. Its barrier is that top above the whole molecule's bound state, as it's given. No barrier was searched between that state and the gas or a path's start, so the desorption barrier is taken as the binding's size. A reaction's values are those of the site where its path was followed, and its product may lie lower at another. A table of the fastest reaction's rates takes each method's own fastest at each temperature. But on a layer each reaction's way in from the gas was followed too, and gives the top where it's the harder step. A layer's loss counts from the intact layer, with any co-reactant apart. It's that of one of the better-held molecules, so a weaker one may go sooner, and the last ones later. A method that has no value for it is given r²SCAN+rVV10's in the fates. Those and the uptakes are a freshly dosed layer's, before any co-reactant. A star marks what is bound to the surface, and ·H a molecule or ligand that has taken up a hydrogen.", "rates": {"about": "Rates are by transition-state theory, from each named method's energies on r²SCAN+rVV10's structures, with a value for each temperature. The spread is the range of the methods' logarithms. rev-vdW-DF2 and optB88-vdW are close kin, so their agreement shows little. Gases are ideal, with their translation, rigid rotation, symmetry number and spin. Calculated vibrations are r²SCAN+rVV10's harmonic ones, of the whole molecule and of the surface's light atoms that it engages. A small imaginary one counts as real, and any under 50 cm⁻¹ is raised to that. Estimated vibrations come from a rule of ours, which turns a gas's rigid motions into soft vibrations and is fitted to calculated ones, so their prefactors are only typical ones. On 919 calculated states, most of them outside that fit, it misses the free energy's thermal part by 12% on average (about 13-fold in a rate at 280 °C), and by far more with bulky ligands, so it's shifted to match a like calculated state where there is one. For a bulky precursor that is bonded or reacting on an insulator's layer, that shift instead comes from fits of ours to how tightly its structure is held, made on about 4,000 calculated states. With each face left out in turn, they miss those states' thermal part by 5% on average (about threefold in a rate at 250 °C). They're less sure in the most crowded states, and at a top that is no saddle. Every site is taken to cover 0.2 nm², to match the calculated one, to ignore its neighbours and to trap each molecule that strikes it while it's empty. Desorption follows from that by detailed balance. “At once” marks a constant over kT/h, about 10¹³ s⁻¹, where this theory fails and no spread is given. A reaction's rate is how fast an unreacted site is converted for good, if that were its only reaction. A product can fall back until its by-product leaves, or until a further step uses it up, which is assumed to take a second. Only the time that a site spends unreacted is counted, so a rate can exceed that step's. A layer's group that leaves as a molecule counts as lost only once it's in the gas. The rate includes the wait for a molecule, so it can't exceed the collisions, and methods that all reach that limit may still differ on the barrier. Tunnelling, other conformers and a weakly bound molecule's free gliding are left out, so the spread isn't the whole error. These are single steps on an ideal face, and not rates of growth.", "celsius": [150, 250, 350], "pressures_Pa": {"precursor": 10, "inhibitor": 100}}, "surfaces": {"nitrided Si": {"is": "Si(100)-(2×1), with one NH₂ and one H on each dimer, and every NH₂ on the same side of the row", "slab's_band_edges_from_the_vacuum_eV": {"r²SCAN+rVV10": {"highest_filled": -4.52, "lowest_empty": -3.01}, "HSE06-D3(BJ)": {"highest_filled": -4.82, "lowest_empty": -2.85}}}, "SiOCH": {"is": "methylated amorphous SiO₂ (a model of SiOCH), with 2.8 Si–CH₃ and 1.4 OH per nm²", "note": "This is one patch of 1.5 nm² of one glass, whose sites differ from each other and from other patches'. It has strained small rings, and hollows about 5 Å deep. Its methyls are all on top, where a real low-k film also has them inside, and often pores.", "slab's_band_edges_from_the_vacuum_eV": {"r²SCAN+rVV10": {"highest_filled": -7.73, "lowest_empty": -1.43}, "HSE06-D3(BJ)": {"highest_filled": -8.57, "lowest_empty": -1.24}}}}, "precursor_on_the_clean_surfaces": {"SiOCH": {"whole_molecule": {"held_by": "no bond or hydrogen bond, going by distances", "shortest_distances_Å": {"its C to the face's H": 2.1}, "bader_charge_of_the_bound_molecule_e": 0.03, "binding_energy_eV": {"r²SCAN+rVV10": -0.84, "rev-vdW-DF2": -0.77, "optB88-vdW": -1.1, "HSE06-D3(BJ)": -0.97, "ωB97M-V": -0.9, "spread": "0.33 eV (39%)"}, "vibrations": "calculated", "desorption": {"log10_prefactor_per_second_at_250_C": 17.3, "log10_rate_constant_per_second": {"r²SCAN+rVV10": [8.6, 10.3, 11.4], "rev-vdW-DF2": [9.3, 10.9, 11.9], "optB88-vdW": [5.5, 7.8, 9.3], "HSE06-D3(BJ)": [7.0, 9.0, 10.3], "ωB97M-V": [7.8, 9.6, 10.8], "spread": [3.8, 3.1, 2.6]}}}, "fastest_reaction_by_r²SCAN+rVV10_at_250_C": {"equation": "O–H* + Ru(EtCp)₂ → O–Ru(EtCp)* + EtCpH", "doubts": ["Some of these results are doubtful; see the notes after them."], "sort": "exchange of its EtCp with the face's O–H", "lengths_at_its_top_Å": {"O–H, parting": 1.24, "H–C, forming": 1.35, "Ru–O, forming": 2.17}, "barrier_eV": {"r²SCAN+rVV10": 2.02, "rev-vdW-DF2": 1.98, "optB88-vdW": 1.91, "HSE06-D3(BJ)": 2.21, "ωB97M-V": 2.35, "spread": "0.44 eV (22%)"}, "top_eV": {"r²SCAN+rVV10": 1.18, "rev-vdW-DF2": 1.2, "optB88-vdW": 0.81, "HSE06-D3(BJ)": 1.24, "ωB97M-V": 1.44, "spread": "0.63 eV (53%)"}, "reaction_energy_with_the_by_product_in_the_gas_eV": {"r²SCAN+rVV10": 1.98, "rev-vdW-DF2": 1.89, "optB88-vdW": 1.57, "HSE06-D3(BJ)": 1.96, "ωB97M-V": 2.02, "spread": "0.45 eV (23%)"}, "desorption_barrier_of_the_by_product_eV": {"r²SCAN+rVV10": 1.73, "rev-vdW-DF2": 1.62, "optB88-vdW": 1.71, "HSE06-D3(BJ)": 1.57, "ωB97M-V": 1.57, "spread": "0.16 eV (9%)"}, "vibrations": "calculated", "log10_prefactor_per_second_at_250_C": 12.2, "notes_on_the_results": {"doubts": ["A stretch of its way has no located saddle, and a higher one may lie there."]}}, "log10_rate_of_the_fastest_reaction_per_site_per_second": {"r²SCAN+rVV10": [-18.6, -14.5, -11.5], "rev-vdW-DF2": [-17.8, -13.6, -10.9], "optB88-vdW": [-13.9, -10.6, -8.3], "HSE06-D3(BJ)": [-18.7, -14.3, -11.4], "ωB97M-V": [-19.5, -15.1, -12.5], "spread": [5.6, 4.5, 4.2]}}, "nitrided Si": "It isn't given here."}, "inhibitor_on_the_clean_surfaces": {"nitrided Si": {"cell": "1.18 nm², 88 atoms before the gas, 2×2 k-points and 510 eV", "whole_molecule": {"held_by": "no bond or hydrogen bond, going by distances", "shortest_distances_Å": {"its S to the face's H": 2.74}, "binding_energy_eV": {"r²SCAN+rVV10": -0.54, "rev-vdW-DF2": -0.53, "optB88-vdW": -0.66, "HSE06-D3(BJ)": -0.61, "ωB97M-V": -0.58, "spread": "0.13 eV (24%)"}, "vibrations": "calculated", "desorption": {"log10_prefactor_per_second_at_250_C": 16.5, "log10_rate_constant_per_second": {"r²SCAN+rVV10": [11.4, 12.4, 13.1], "rev-vdW-DF2": [11.5, 12.5, "at once"], "optB88-vdW": [10.0, 11.2, 12.1], "HSE06-D3(BJ)": [10.5, 11.7, 12.4], "ωB97M-V": [10.9, 12.0, 12.7], "spread": [1.5, 1.3, null]}}}, "fastest_reaction_by_r²SCAN+rVV10_at_250_C": {"equation": "NH₂* + BuSH → SBu* + NH₃", "sort": "condensation of its S–H with the face's N–H group", "lengths_at_its_top_Å": {"S–H, parting": 2.26, "H–N, forming": 1.03, "Si–S, forming": 2.83}, "barrier_eV": {"r²SCAN+rVV10": 0.51, "rev-vdW-DF2": 0.43, "optB88-vdW": 0.51, "HSE06-D3(BJ)": 0.47, "ωB97M-V": 0.6, "spread": "0.17 eV (33%)"}, "top_eV": {"r²SCAN+rVV10": -0.03, "rev-vdW-DF2": -0.1, "optB88-vdW": -0.15, "HSE06-D3(BJ)": -0.15, "ωB97M-V": 0.03, "spread": "0.18 eV"}, "reaction_energy_with_the_by_product_in_the_gas_eV": {"r²SCAN+rVV10": -0.48, "rev-vdW-DF2": -0.49, "optB88-vdW": -0.55, "HSE06-D3(BJ)": -0.6, "ωB97M-V": -0.48, "spread": "0.12 eV (25%)"}, "the_same_with_the_product_settled_to_a_lower_form_which_the_rates_do_not_use_eV": {"r²SCAN+rVV10": -0.64, "rev-vdW-DF2": -0.65, "optB88-vdW": -0.74, "HSE06-D3(BJ)": -0.78, "ωB97M-V": -0.69, "spread": "0.14 eV (22%)"}, "desorption_barrier_of_the_by_product_eV": {"r²SCAN+rVV10": 0.32, "rev-vdW-DF2": 0.3, "optB88-vdW": 0.33, "HSE06-D3(BJ)": 0.33, "ωB97M-V": 0.36, "spread": "0.06 eV (19%)"}, "vibrations": "calculated", "log10_prefactor_per_second_at_250_C": 10.2}, "log10_rate_of_the_fastest_reaction_per_site_per_second": {"r²SCAN+rVV10": [-2.5, -2.3, -2.1], "rev-vdW-DF2": [-1.8, -1.7, -1.6], "optB88-vdW": [-1.1, -1.1, -1.1], "HSE06-D3(BJ)": [-1.1, -1.2, -1.2], "ωB97M-V": [-3.2, -2.8, -2.6], "spread": [2.1, 1.7, 1.5]}, "other_reactions": [{"equation": "BuSH → SBu* + H*, by S–H scission, opening one of the face's Si–Si bonds", "r²SCAN+rVV10": {"reaction_energy_eV": -0.86}}]}, "SiOCH": {"whole_molecule": {"held_by": "1 hydrogen bond between its S and the face's H and 1 hydrogen bond between its H and the face's O", "shortest_distances_Å": {"its S to the face's H": 2.22, "its H to the face's O": 2.27}, "bader_charge_of_the_bound_molecule_e": 0.06, "binding_energy_eV": {"r²SCAN+rVV10": -0.76, "rev-vdW-DF2": -0.75, "optB88-vdW": -0.96, "HSE06-D3(BJ)": -0.87, "ωB97M-V": -0.77, "spread": "0.21 eV (28%)"}, "vibrations": "calculated", "desorption": {"log10_prefactor_per_second_at_250_C": 16.9, "log10_rate_constant_per_second": {"r²SCAN+rVV10": [9.3, 10.8, 11.7], "rev-vdW-DF2": [9.4, 10.8, 11.8], "optB88-vdW": [6.8, 8.8, 10.1], "HSE06-D3(BJ)": [7.9, 9.6, 10.8], "ωB97M-V": [9.1, 10.6, 11.6], "spread": [2.6, 2.0, 1.7]}}}, "fastest_reaction_by_r²SCAN+rVV10_at_250_C": {"equation": "OH* + BuSH → SBu* + H₂O", "sort": "condensation of its S–H with the face's O–H group", "lengths_at_its_top_Å": {"S–H, parting": 1.76, "Si–O, parting": 1.8, "H–O, forming": 1.11, "Si–S, forming": 2.4}, "barrier_eV": {"r²SCAN+rVV10": 1.68, "rev-vdW-DF2": 1.66, "optB88-vdW": 1.78, "HSE06-D3(BJ)": 1.77, "ωB97M-V": 1.82, "spread": "0.16 eV (10%)"}, "top_eV": {"r²SCAN+rVV10": 0.92, "rev-vdW-DF2": 0.91, "optB88-vdW": 0.81, "HSE06-D3(BJ)": 0.89, "ωB97M-V": 1.05, "spread": "0.24 eV (26%)"}, "reaction_energy_with_the_by_product_in_the_gas_eV": {"r²SCAN+rVV10": 0.29, "rev-vdW-DF2": 0.25, "optB88-vdW": 0.14, "HSE06-D3(BJ)": 0.13, "ωB97M-V": 0.24, "spread": "0.16 eV (55%)"}, "desorption_barrier_of_the_by_product_eV": {"r²SCAN+rVV10": 0.32, "rev-vdW-DF2": 0.26, "optB88-vdW": 0.31, "HSE06-D3(BJ)": 0.26, "ωB97M-V": 0.28, "spread": "0.06 eV (19%)"}, "vibrations": "calculated and estimated", "log10_prefactor_per_second_at_250_C": 11.5}, "log10_rate_of_the_fastest_reaction_per_site_per_second": {"r²SCAN+rVV10": [-9.9, -9.6, -8.1], "rev-vdW-DF2": [-11.6, -9.5, -8.0], "optB88-vdW": [-9.2, -8.5, -7.2], "HSE06-D3(BJ)": [-8.3, -9.2, -7.8], "ωB97M-V": [-10.4, -10.2, -9.1], "spread": [3.3, 1.7, 1.9]}, "other_reactions": [{"equation": "BuSH → SBu* + H*, by S–H scission, opening one of the face's Si–O bonds", "r²SCAN+rVV10": {"reaction_energy_eV": -0.4}, "notes_on_the_results": {"doubts": ["At 250 °C its product mostly falls back."]}}]}}, "inhibitor_layers": {"nitrided Si": {"form": "a layer of C₄H₉S from BuSH, held by S–Si bonds, in place of some of the face's NH₂ (BuSH + NH₂* → C₄H₉S* + NH₃)", "molecules_in_the_cell": 4, "molecules_per_nm2": 3.4, "height_Å": 4.2, "bonds_to_the_face": {"S–Si": {"for_each_molecule": 1.0, "mean_Å": 2.14}}, "share_of_the_face_hidden_from_above": 0.92, "widest_opening_from_above_Å": 0.7, "widest_opening_with_one_missing_Å": 3.3, "energy_of_adding_the_first_eV": {"r²SCAN+rVV10": -0.64, "rev-vdW-DF2": -0.66, "optB88-vdW": -0.74, "HSE06-D3(BJ)": -0.77, "ωB97M-V": -0.68, "spread": "0.13 eV (20%)"}, "loss_by_heat": {"equation": "C₄H₉S* → C₄H₈ + SH*", "top_eV": {"r²SCAN+rVV10": 2.61, "rev-vdW-DF2": 2.39, "optB88-vdW": 2.39, "HSE06-D3(BJ)": 2.76, "spread": "0.37 eV (14%)"}, "reaction_energy_with_the_by_product_in_the_gas_eV": {"r²SCAN+rVV10": 1.31, "rev-vdW-DF2": 1.19, "optB88-vdW": 1.34, "HSE06-D3(BJ)": 1.38, "spread": "0.19 eV (15%)"}, "vibrations": "calculated", "log10_rate_per_molecule_per_second": {"r²SCAN+rVV10": [-14.4, -8.9, -5.1], "rev-vdW-DF2": [-11.8, -6.7, -3.3], "optB88-vdW": [-11.7, -6.7, -3.2], "HSE06-D3(BJ)": [-16.2, -10.3, -6.3], "spread": [4.5, 3.6, 3.1]}}, "notes_on_the_results": {"doubts": ["By r²SCAN+rVV10 this form wouldn't be taken up in 100 s at 100 Pa and then stay for a second, between 100 and 300 °C, so the layer may not form."]}}, "SiOCH": {"no_layer": "No layer was built, since by r²SCAN+rVV10 the whole molecule leaves within a second even at 100 °C, and no reaction that was found would leave a lasting product within an hour at 1 kPa and up to 400 °C."}}, "precursor_on_a_full_layer": {"nitrided Si": {"note": "These take the layer as given, though r²SCAN+rVV10 doesn't show it to stay at 150 or 250 or 350 °C.", "cell": "1.18 nm², with 132 atoms in the slab and its layer, 2×2 k-points and a cutoff of 510 eV", "not_searched": ["The layer leaves no site for exchange of its EtCp with the face's N–H."], "whole_molecule": {"held_by": "no bond or hydrogen bond, going by distances", "shortest_distances_Å": {"its H to an inhibitor's H": 2.29}, "height_of_its_Ru_above_the_undisturbed_layer's_highest_heavy_atom_Å": 2.6, "binding_energy_eV": {"r²SCAN+rVV10": -0.69, "rev-vdW-DF2": -0.62, "optB88-vdW": -0.9, "HSE06-D3(BJ)": -0.7, "spread": "0.28 eV (41%)"}, "vibrations": "estimated", "desorption": {"log10_prefactor_per_second_at_250_C": 18.2, "log10_rate_constant_per_second": {"r²SCAN+rVV10": [11.4, 12.7, "at once"], "rev-vdW-DF2": [12.2, "at once", "at once"], "optB88-vdW": [8.9, 10.7, 11.9], "HSE06-D3(BJ)": [11.3, 12.6, "at once"], "spread": [3.3, null, null]}}}, "fastest_reaction_by_r²SCAN+rVV10_at_250_C": {"equation": "Si–H* + Ru(EtCp)₂ → Si–Ru(EtCp)* + EtCpH", "sort": "exchange of its EtCp with the face's Si–H", "lengths_at_its_top_Å": {"Si–H, parting": 2.73, "H–C, forming": 1.55, "Ru–Si, forming": 2.42}, "barrier_eV": {"r²SCAN+rVV10": 2.54, "rev-vdW-DF2": 2.45, "optB88-vdW": 2.36, "HSE06-D3(BJ)": 2.66, "spread": "0.30 eV (12%)"}, "reaction_energy_with_the_by_product_in_the_gas_eV": {"r²SCAN+rVV10": 1.3, "rev-vdW-DF2": 1.15, "optB88-vdW": 0.96, "HSE06-D3(BJ)": 1.16, "spread": "0.34 eV (26%)"}, "desorption_barrier_of_the_by_product_eV": "The products lie under 0.1 eV higher apart than where the path ended, which may be a strained state.", "vibrations": "estimated", "log10_prefactor_per_second_at_250_C": 12.4}, "log10_rate_of_the_fastest_reaction_per_site_per_second": {"r²SCAN+rVV10": [-24.6, -20.3, -17.3], "rev-vdW-DF2": [-24.4, -20.1, -17.2], "optB88-vdW": [-19.9, -16.5, -14.2], "HSE06-D3(BJ)": [-25.9, -21.4, -18.3], "spread": [6.0, 4.9, 4.1]}}}, "precursor_on_a_layer_with_one_molecule_missing": {"nitrided Si": {"note": "These take the layer as given, though r²SCAN+rVV10 doesn't show it to stay at 150 or 250 or 350 °C.", "cell": "1.18 nm², with 121 atoms in the slab and its layer, 2×2 k-points and a cutoff of 510 eV", "doubts": ["Some of these results are doubtful; see the notes after them."], "whole_molecule": {"held_by": "no bond or hydrogen bond, going by distances", "shortest_distances_Å": {"its Ru to an inhibitor's H": 3.13}, "height_of_its_Ru_above_the_undisturbed_layer's_highest_heavy_atom_Å": -0.4, "binding_energy_eV": {"r²SCAN+rVV10": -1.09, "rev-vdW-DF2": -1.06, "optB88-vdW": -1.45, "HSE06-D3(BJ)": -1.17, "spread": "0.39 eV (36%)"}, "vibrations": "estimated", "desorption": {"log10_prefactor_per_second_at_250_C": 18.2, "log10_rate_constant_per_second": {"r²SCAN+rVV10": [6.5, 8.8, 10.3], "rev-vdW-DF2": [6.9, 9.1, 10.6], "optB88-vdW": [2.3, 5.4, 7.4], "HSE06-D3(BJ)": [5.6, 8.1, 9.7], "spread": [4.6, 3.7, 3.2]}}}, "log10_rate_of_the_fastest_reaction_per_site_per_second": {"r²SCAN+rVV10": [-17.1, -14.1, -12.0], "rev-vdW-DF2": [-16.8, -13.8, -11.8], "optB88-vdW": [-13.5, -9.6, -8.2], "HSE06-D3(BJ)": [-18.0, -14.8, -12.6], "spread": [4.5, 5.2, 4.4]}, "other_reactions": [{"equation": "N–H* + Ru(EtCp)₂ → N–Ru(EtCp)* + EtCpH", "r²SCAN+rVV10": {"reaction_energy_with_the_by_product_in_the_gas_eV": 1.77}}], "notes_on_the_results": {"doubts": ["The bound precursor comes within 2.7 Å of its periodic image, so its energy includes that contact."]}}}, "comparison": {"about": "These are calculated steps on ideal slabs, and no forecast of whether or where a film grows, even where the methods agree. A rule that we built on such steps called 22 of 50 published cases of selective deposition rightly (44%), where always saying “no selectivity” gets 25. What follows comes from the same states as the rates above. The precursor's uptake is how often an empty site gains it for at least a second. Where the bound molecule stays that long, every collision is assumed to count, less any that a calculated saddle before that state turns back. Otherwise it's the collisions times the chance of its likeliest reaction that leaves its central atom there. It has a range where a product can fall back or carry that atom off, or where the whole molecule, if it ignored its neighbours, would fill most sites but leaves within a second, as the further step that uses that state up takes a second or no time. Where r²SCAN+rVV10 has a by-product leave within that second, its calculated exit is the further step, and gives no range. By our own criterion the inhibitor stays where a lone molecule takes the layer's form within 100 s at 100 Pa, and then can't return to the gas within a second. A form that loses an H to a metal, or an acidic one to a bare metallic nitride's N or a metal's adsorbed O (whose hop to the metal is assumed), stays instead unless it's over 0.2 eV uphill in free energy, with that H adsorbed or gone as H₂ at 0.1 Pa, and always where we lack the H's energy. The layer is then taken to be complete, unless heat removes one of its molecules, or takes one over the top of a scission on a metal (other than a β hydrogen's), within a second, which may only thin it, and the precursor then has no rate. Nor has it where a form that wouldn't last crosses such a top, or loses one of two fragments other than H, sooner than it returns to the gas. Otherwise, where no form stays the surface is taken to be clean, though a few molecules may still break there, and where only another form does, whose layer wasn't calculated, the precursor has no rate. A layer is full by our own cut-off on what a further molecule gains, and a missing molecule's site is as it was before the inhibitor came. Further bonds, cross-links and reactions of a molecule's leftover ligands are left out, and only a few sorts of loss were searched. A form that has given off a by-product is assumed not to return, though on a hydroxylated oxide it might, by taking a neighbouring OH's proton.", "the_inhibitor's_fate": {"nitrided Si": {"r²SCAN+rVV10": ["reacts too slowly to stay", "reacts too slowly to stay", "reacts too slowly to stay"], "rev-vdW-DF2": ["stays", "stays", "stays"], "optB88-vdW": ["stays", "stays", "stays"], "HSE06-D3(BJ)": ["stays", "stays", "stays"], "ωB97M-V": ["reacts too slowly to stay", "reacts too slowly to stay", "reacts too slowly to stay"]}, "SiOCH": {"r²SCAN+rVV10": ["reacts too slowly to stay", "reacts too slowly to stay", "reacts too slowly to stay"], "rev-vdW-DF2": ["reacts too slowly to stay", "reacts too slowly to stay", "reacts too slowly to stay"], "optB88-vdW": ["reacts too slowly to stay", "reacts too slowly to stay", "reacts too slowly to stay"], "HSE06-D3(BJ)": ["reacts too slowly to stay", "reacts too slowly to stay", "reacts too slowly to stay"], "ωB97M-V": ["reacts too slowly to stay", "reacts too slowly to stay", "reacts too slowly to stay"]}}, "at_250_C": {"the inhibitor": "By r²SCAN+rVV10, on nitrided Si the inhibitor reacts too slowly to stay, and on SiOCH it reacts too slowly to stay. On nitrided Si the inhibitor would react in about 10^2.3 s, so a longer dose or a slightly lower barrier would leave some of it. By rev-vdW-DF2, optB88-vdW and HSE06-D3(BJ), on nitrided Si it stays."}}, "run_times": {"about": "Measured hours of all the calculations that this pair draws on, most of which other records share. A card is a GPU.", "programs": ["dft", "dft", "PET-MAD-S 1.6.0", "simple-dftd3 1.7"], "r²SCAN+rVV10": {"core_hours": 343.35, "card_hours": 0.04}, "rev-vdW-DF2": {"core_hours": 37.78}, "optB88-vdW": {"core_hours": 24.98}, "HSE06-D3(BJ)": {"core_hours": 95.26, "card_hours": 0.07}, "ωB97M-V": {"core_hours": 136.51, "card_hours": 0.14}, "searches, and other runs": {"core_hours": 263.4, "card_hours": 0.21}}}